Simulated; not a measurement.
{"formula": "CrTi2F9", "space_group": "C2", "property": "infrared spectrum", "method": {"name": "r²SCAN+U (U = 1 eV on Cr and 1.4 eV on Ti), from the harmonic vibrations at Γ and the Born charges, with those charges from Berry phases, and with the electronic permittivity in HSE06", "program": "dft", "known_error": "In our tests of r²SCAN on 200 measured infrared and Raman lines of 41 crystals, half of the frequencies were within 1.6% and nine in ten within 7%, soft ones worst, but no intensity was compared with a measurement; none of those tests was on a magnet."}, "notes": ["In our tests HSE06's electronic permittivity was 5% below the measured one in MnO, and 7 to 25% below PBEsol+U's in four oxides.", "By symmetry, the optical modes are 16A + 17B, seen in both Raman and infrared spectra.", "Only a few kinds of bond are examined in naming a mode's motion, so it may also stretch others.", "The lines are at their harmonic, transverse frequencies. Stability away from Γ wasn't calculated. Intensities are areas, averaged over directions and for a mole of the formula as it's written. A relative one has the largest as 100. Brackets give the direction of the field that is absorbed. Only the main shares of the kinetic energy are given.", "The remaining notes are on the crystal's structure and ground state.", "In our tests on five chlorides and bromides, the gap in r²SCAN with a U was up to 1.5 eV too narrow. We have tested no fluoride, whose gap may be several eV too narrow.", "r²SCAN+U can choose the wrong magnetic order, or give one to a crystal that really has none.", "With a U, an order of the d orbitals can distort a crystal far more than it really does."], "caution": "Some of these results are doubtful; see the notes after them.", "structure": {"cell": {"a": 9.56, "b": 5.506, "c": 6.759, "beta": 90.37}, "sites": [["Cr", "2a", 0, 0, 0], ["Ti", "4c", 0.1666, 0.5024, 0.3289], ["F", "2b", 0, 0.5088, 0.5], ["F", "4c", 0.0829, 0.2409, 0.1624], ["F", "4c", 0.0842, 0.7491, 0.1613], ["F", "4c", 0.1611, 0.997, 0.8375], ["F", "4c", 0.2499, 0.2683, 0.502]], "relaxed_in": "r²SCAN+U (U = 1 eV on Cr and 1.4 eV on Ti)", "starting_structure": "a calculated one, made by putting other elements into a structure from the Materials Project or the Crystallography Open Database and relaxing it with the learned potential PET-OMat"}, "values": {"infrared_active_lines": 33, "strongest_line_cm-1": 520, "its_intensity_km_per_mol": 1281, "total_intensity_km_per_mol": 6180, "highest_polar_longitudinal_frequency_cm-1": 719, "lines": [{"frequency_cm-1": 62, "symmetry": "B (⊥ b)", "relative_intensity": 0, "raman_active": true, "kinetic_energy": "F 100%"}, {"frequency_cm-1": 68, "symmetry": "A (∥ b)", "relative_intensity": 0, "raman_active": true, "kinetic_energy": "F 99%"}, {"frequency_cm-1": 71, "symmetry": "B (⊥ b)", "relative_intensity": 0, "raman_active": true, "kinetic_energy": "F 99%"}, {"frequency_cm-1": 87, "symmetry": "A (∥ b)", "relative_intensity": 0, "raman_active": true, "kinetic_energy": "F 100%"}, {"frequency_cm-1": 90, "symmetry": "B (⊥ b)", "relative_intensity": 0, "raman_active": true, "kinetic_energy": "F 98%"}, {"frequency_cm-1": 91, "symmetry": "A (∥ b)", "relative_intensity": 0, "raman_active": true, "kinetic_energy": "F 98%"}, {"frequency_cm-1": 175, "symmetry": "B (⊥ b)", "relative_intensity": 0, "raman_active": true, "kinetic_energy": "F 99%"}, {"frequency_cm-1": 176, "symmetry": "A (∥ b)", "relative_intensity": 0, "raman_active": true, "kinetic_energy": "F 100%"}, {"frequency_cm-1": 185, "symmetry": "A (∥ b)", "relative_intensity": 0, "raman_active": true, "kinetic_energy": "F 100%"}, {"frequency_cm-1": 190, "symmetry": "B (⊥ b)", "relative_intensity": 0, "raman_active": true, "kinetic_energy": "F 94%"}, {"frequency_cm-1": 194, "symmetry": "A (∥ b)", "relative_intensity": 0, "raman_active": true, "kinetic_energy": "F 99%"}, {"frequency_cm-1": 215, "symmetry": "B (⊥ b)", "relative_intensity": 0, "raman_active": true, "kinetic_energy": "F 96%"}, {"frequency_cm-1": 232, "symmetry": "B (⊥ b)", "relative_intensity": 1, "raman_active": true, "kinetic_energy": "F 97%"}, {"frequency_cm-1": 232, "symmetry": "A (∥ b)", "relative_intensity": 0, "raman_active": true, "kinetic_energy": "F 96%"}, {"frequency_cm-1": 237, "symmetry": "A (∥ b)", "relative_intensity": 0, "raman_active": true, "kinetic_energy": "F 97%"}, {"frequency_cm-1": 241, "symmetry": "A (∥ b)", "relative_intensity": 27, "raman_active": true, "kinetic_energy": "F 66%, Ti 30%"}, {"frequency_cm-1": 242, "symmetry": "B (⊥ b)", "relative_intensity": 26, "raman_active": true, "kinetic_energy": "F 67%, Ti 29%"}, {"frequency_cm-1": 254, "symmetry": "B (⊥ b)", "relative_intensity": 22, "raman_active": true, "kinetic_energy": "F 68%, Ti 27%"}, {"frequency_cm-1": 340, "symmetry": "B (⊥ b)", "relative_intensity": 0, "raman_active": true, "kinetic_energy": "Ti 82%, F 17%"}, {"frequency_cm-1": 341, "symmetry": "A (∥ b)", "relative_intensity": 0, "raman_active": true, "kinetic_energy": "Ti 81%, F 15%"}, {"frequency_cm-1": 351, "symmetry": "B (⊥ b)", "relative_intensity": 0, "raman_active": true, "kinetic_energy": "Cr 51%, F 25%, Ti 23%"}, {"frequency_cm-1": 355, "symmetry": "A (∥ b)", "relative_intensity": 0, "raman_active": true, "kinetic_energy": "Ti 41%, Cr 37%, F 22%"}, {"frequency_cm-1": 366, "symmetry": "A (∥ b)", "relative_intensity": 2, "raman_active": true, "kinetic_energy": "Ti 70%, Cr 16%"}, {"frequency_cm-1": 368, "symmetry": "B (⊥ b)", "relative_intensity": 0, "raman_active": true, "kinetic_energy": "Cr 54%, Ti 25%, F 20%"}, {"frequency_cm-1": 511, "symmetry": "A (∥ b)", "relative_intensity": 28, "raman_active": true, "kinetic_energy": "F 86%", "motion": "stretches Ti–F"}, {"frequency_cm-1": 519, "symmetry": "B (⊥ b)", "relative_intensity": 74, "raman_active": true, "kinetic_energy": "F 85%, Ti 15%", "motion": "stretches Ti–F"}, {"frequency_cm-1": 520, "symmetry": "B (⊥ b)", "relative_intensity": 100, "raman_active": true, "kinetic_energy": "F 79%, Ti 16%", "motion": "stretches Ti–F"}, {"frequency_cm-1": 525, "symmetry": "A (∥ b)", "relative_intensity": 96, "raman_active": true, "kinetic_energy": "F 80%", "motion": "stretches Cr–F and Ti–F"}, {"frequency_cm-1": 534, "symmetry": "B (⊥ b)", "relative_intensity": 72, "raman_active": true, "kinetic_energy": "F 82%", "motion": "stretches Ti–F and Cr–F"}, {"frequency_cm-1": 543, "symmetry": "A (∥ b)", "relative_intensity": 8, "raman_active": true, "kinetic_energy": "F 86%", "motion": "stretches Ti–F and Cr–F"}, {"frequency_cm-1": 550, "symmetry": "B (⊥ b)", "relative_intensity": 19, "raman_active": true, "kinetic_energy": "F 80%, Cr 16%", "motion": "stretches Cr–F and Ti–F"}, {"frequency_cm-1": 666, "symmetry": "B (⊥ b)", "relative_intensity": 0, "raman_active": true, "kinetic_energy": "F 87%", "motion": "stretches Ti–F"}, {"frequency_cm-1": 683, "symmetry": "A (∥ b)", "relative_intensity": 0, "raman_active": true, "kinetic_energy": "F 90%", "motion": "stretches Ti–F and Cr–F"}]}, "ground_state": {"method": "r²SCAN+U", "program": "dft", "energy_above_hull_meV_per_atom": 13, "magnetic_order": "ferrimagnetic"}, "notes_on_the_results": {"notes": ["The second strongest line, at 525 cm⁻¹, is 96% as strong as the strongest, so a small error could make them change places.", "The Born charges, as means over directions and each element's atoms, are 3.67 for Cr, 3.87 for Ti and −1.27 for F. A line's dipole needn't follow from the mean Born charges, since their principal values run from −2.81 to −0.51 for F.", "The remaining notes are on the crystal's structure and ground state.", "The crystal's relaxation began in space group P-3m1 with 12 atoms in the primitive cell, and didn't keep that symmetry."]}, "run_times": {"this_property": ["r²SCAN+U finite-difference Γ-point phonons with their ground state (12 atoms, 144 k-points, spin-polarised): 30 min on 16 vCPUs (AMD EPYC).", "r²SCAN+U single point with Berry-phase polarisation, 37 runs (12 atoms, 294 k-points, spin-polarised): 28 to 77 s each on 16 vCPUs (AMD EPYC), summing to 33 min.", "HSE06 single point (12 atoms, 48 k-points, spin-polarised): 4.6 min on 16 vCPUs (AMD EPYC).", "HSE06 DFPT permittivity and Born charges with their ground state (12 atoms, 48 k-points, further k-points of its own for the field's response, spin-polarised): 3.9 min on 32 vCPUs (AMD EPYC).", "Together these used 20 vCPU-hours."]}}